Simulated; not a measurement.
{"formula": "Zr", "space_group": "P6/mmm", "property": "core-level shift in X-ray photoemission", "of": {"line": "Zr 3d", "reference": "zirconium, in space group 194"}, "method": {"name": "r²SCAN without spin–orbit coupling, with a core electron lifted to the Fermi level on one atom in a supercell of 36 atoms, and the valence electrons relaxed (ΔSCF). Our own script subtracts the reference crystal's result", "program": "VASP 6.6.1", "known_error": "In our tests on 43 lines of metals it missed the measured shifts by 0.3 eV on average, and Pd's and Pt's in intermetallics were about 0.6 too high."}, "notes": ["The sites of Zr are numbered as the structure lists them, and a value without a site is the mean over its atoms.", "A positive shift is a higher binding energy than the reference's. The initial-state part is from the level's depth in the ground state, and the screening part is positive where the hole is screened less well than in the reference. Satellites, vibrations and surfaces are left out.", "The level's depth is from the crystal's own cell, and the screening part from two runs of the supercell with the same settings, with the hole and without. There the hole's atom is a species of its own, and the others may have softer PAW files.", "The reference was calculated at its measured structure."], "values": {"binding_energy_from_the_fermi_level_eV": 178.71, "binding_energy_shift_eV": -0.09, "initial_state_part_eV": -0.07, "screening_part_eV": -0.02, "binding_energy_from_the_fermi_level_by_site_eV": {"Zr1": 179.02, "Zr2": 178.56}, "binding_energy_shift_by_site_eV": {"Zr1": 0.22, "Zr2": -0.24}, "initial_state_part_by_site_eV": {"Zr1": 0.2, "Zr2": -0.2}, "screening_part_by_site_eV": {"Zr1": 0.02, "Zr2": -0.04}, "counted_from": "the Fermi level", "reference_counted_from": "the Fermi level"}, "structure": {"cell": {"a": 5.039, "c": 3.157}, "sites": [["Zr", "1a", 0, 0, 0], ["Zr", "2d", "1/3", "2/3", 0.5]], "relaxed_in": "r²SCAN", "starting_structure": "a calculated one from the Materials Cloud three-dimensional crystals database, as copied in the data set Massive Atomic Diversity"}, "ground_state": {"method": "r²SCAN", "program": "our DFT code", "energy_above_hull_meV_per_atom": 0, "magnetic_order": "none"}, "run_times": {"this_property": ["VASP, r²SCAN ground state with its core levels, 2 runs: 44 s (3 atoms, 3,549 k-points) and 45 s (2 atoms, 5,733 k-points) on 16 vCPUs.", "VASP, r²SCAN ΔSCF core-level binding energy from a ground state and a core-hole run, 3 runs (36 atoms): from 9.2 min (48 k-points) to 12 min (36 k-points) on 16 vCPUs (AMD EPYC), summing to 30 min.", "Together these used 8.5 vCPU-hours.", "Its runs, timed or not, include those on its reference."]}}